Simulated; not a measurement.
{"formula": "RhGeTe", "space_group": "Pbca", "property": "point defect", "of": {"defect": "Te vacancy"}, "method": {"name": "DD-RSH-CAM supercell at one k-point, with the atoms held where r²SCAN left them after a search in PBEsol, and corrected for its size", "program": "VASP 6.6.1, with our DFT code for the band gap and the permittivities, and pydefect 0.10.1 for the correction", "known_error": "Seven anion vacancies' levels were 0.2 eV from measured ones on average."}, "notes": ["Charges from +2 to −2 were calculated, in a supercell of 96 atoms whose images lie 12.8 Å apart. There, at one mean-value k-point, away from Γ, VASP relaxed 14 defect structures with PBEsol, and then, with r²SCAN, the best at each charge that the defect held. A relaxation stops, often at its first step in the second functional, once it is predicted to gain under 4 meV more in the first or 8 meV in the second, and that gain is counted. One that runs out of steps may have up to 50 meV left. The size correction (after Kumagai and Oba) uses a static permittivity of 26 to 29 by axis, from our DFT code's perturbation theory with r²SCAN. That functional gives this crystal a direct gap of only 0.49 eV, so the permittivity is a rough one, from a coarse k-mesh that avoids the points of high symmetry."], "caution": "Some of these results are doubtful; see the notes after them.", "structure": {"cell": {"a": 6.39, "b": 6.423, "c": 11.611}, "sites": [["Rh", "8c", 0.0035, 0.1126, 0.1105], ["Ge", "8c", 0.1549, 0.7322, 0.5699], ["Te", "8c", 0.1161, 0.5022, 0.8261]], "relaxed_in": "r²SCAN", "starting_structure": "a calculated one from the Materials Project"}, "values": {"host_band_gap_eV": 0.5, "stable_charges": [2, 1, 0], "transition_levels": [{"charges": "+2/+1", "above_valence_band_eV": 0.19, "below_conduction_band_eV": 0.31}, {"charges": "+1/0", "above_valence_band_eV": null, "below_conduction_band_eV": null}]}, "ground_state": {"method": "r²SCAN", "program": "our DFT code", "energy_above_hull_meV_per_atom": 0, "magnetic_order": "none"}, "notes_on_the_results": {"notes": ["Those differ slightly, which adds to the error of any difference between the runs, and can by itself fail a check.", "VASP then ran DD-RSH-CAM on five of the defect's structures and on the perfect cell, with the atoms held. Those are the states that were stable in r²SCAN or might become so, and the hybrid hasn't tested any other charge. The valence-band top is the perfect cell's highest level, moved by r²SCAN's step from its k-point to the true top, and the gap of 0.5 eV is DD-RSH-CAM's by our DFT code. These values leave out spin–orbit coupling, which hardly changes the ground state's gap. DD-RSH-CAM's share of exact exchange falls from 100% at short range to 4% at long range, which is the inverse of the crystal's electronic permittivity, and is half way between at 0.4 Å. Where a band edge is made of d levels whose shell isn't full, DD-RSH-CAM's gap can be far too wide: by 1 to 3 eV in the monoxides from MnO to NiO (Liu et al., 2020, J. Phys.: Condens. Matter 32, 015502). In our tests it is 0.7 eV too wide in TiO₂, whose shell is empty, and in LiCoO₂, whose cobalt has no moment, it is 6.5 eV where HSE06 gives 4.2.", "A carrier that is widely spread in r²SCAN isn't shown to be localised in the hybrid. In so small a cell its exchange with itself and the size correction then make its level too deep, so that isn't settled.", "As the Fermi level rises through the gap, the defect's charge goes from +2 to +1, then 0. (+2/+1) lies 0.19 eV above the valence-band top and 0.31 eV below the conduction-band bottom. (+1/0) isn't settled, and came out 0.39 eV above the valence-band top and 0.11 eV below the conduction-band bottom. No negative state was found to be stable in the gap (though the crossing (0/−1) lies only 0.05 eV inside the conduction band).", "Counting from the valence-band top, the study from r²SCAN's energies, in HSE06's gap of 0.7 eV, has (+2/+1) at 0.34 eV; (+1/0) not settled. That puts (+2/+1) 0.32 eV below HSE06's conduction-band bottom.", "At a charge of 0, its 3 nearest Rh (at first 2.70 Å away) move about 0.05 Å outwards, and its nearest Ge (at first 2.73 Å away) moves about 0.25 Å outwards. At a charge of +1, with one unpaired electron and 31% of the atoms' spin on one Rh, its 3 nearest Rh (at first 2.70 Å away) move about 0.1 Å outwards, and its nearest Ge (at first 2.73 Å away) moves about 0.25 Å outwards. At a charge of +2, its 3 nearest Rh (at first 2.70 Å away) move about 0.1 Å outwards, and its nearest Ge (at first 2.73 Å away) moves about 0.25 Å outwards.", "That near the valence-band top, and at so high a charge, (+2/+1) may not lie in the gap at all, given the error of the correction for the cell's size.", "The remaining notes are on the crystal's structure and ground state.", "The ground state's band edges weren't searched for again with spin–orbit coupling, so its gap with that may be too wide.", "In r²SCAN, a gap as narrow as this crystal's is often half the real one, or less."]}, "run_times": {"this_property": ["Our DFT code, r²SCAN DFPT permittivity and Born charges with their ground state (24 atoms, 90 k-points, further k-points of its own for the field's response): 3.7 min on 16 vCPUs (AMD EPYC).", "Our DFT code, RPA@r²SCAN dielectric matrix at one q-point with its ground state (24 atoms, 2 k-points, 1,988 empty bands, 150 eV screening cutoff): 1.8 min on 16 vCPUs (AMD EPYC).", "Our DFT code, DD-RSH-CAM single point, 2 runs (24 atoms, 54 k-points): 5.7 to 5.9 min each on 32 vCPUs (AMD EPYC).", "Our DFT code, DD-RSH-CAM's screened stand-in single point with band energies (24 atoms, 54 k-points, bands at 5 k-points): 8.4 min on 32 vCPUs (AMD EPYC).", "Our DFT code, r²SCAN single point (24 atoms, 18 k-points): 15 s on 4 vCPUs (Intel Xeon 6975P-C).", "Our DFT code, HSE06 single point with band energies (24 atoms, 54 k-points, bands at 5 k-points): 7.0 min on 32 vCPUs (AMD EPYC).", "Our DFT code, HSE06 single point (24 atoms, 54 k-points): 3.8 min on 32 vCPUs (AMD EPYC).", "Our DFT code, r²SCAN single point with band energies (24 atoms, 75 k-points, bands at 4 k-points): 35 s on 4 vCPUs (Intel Xeon 6975P-C).", "Our DFT code, r²SCAN DFPT permittivity and Born charges with their ground state (24 atoms, 18 k-points): 9.4 min on 16 vCPUs (AMD EPYC).", "Our DFT code, r²SCAN DFPT Γ-point phonons with their ground state (24 atoms, 18 k-points): 90 min on 16 vCPUs (AMD EPYC).", "pydefect, finite-size charge corrections, 18 runs: 1 to 3 s each on 4 vCPUs, summing to 44 s.", "Its runs, timed or not, include those on the perfect crystal, and the semilocal search for the defect's structures."]}}